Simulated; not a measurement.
{"formula": "SrY2Mg", "space_group": "P4mm", "property": "orbital make-up of the electronic states", "method": {"name": "r²SCAN, with Löwdin's projections of the states", "program": "our DFT code", "known_error": "In our tests on 61 crystals, our DFT code and VASP agreed within 0.05 eV on a centre and 1 point on a share nine times in ten, but another choice of orbitals often changes a share by 10 to 60% of itself, and typically moves a centre by 0.1 eV, or by 0.3 for an early metal's d and 0.7 for a metal's p."}, "notes": ["Our DFT code projects the states on free atoms' orbitals, made orthogonal by Löwdin's method, and our own script averages over energy, so counts and shares are approximate.", "A shell's centre is the mean energy of the middle 80% of its filled states, over all its element's atoms, and its marks are the means around their 10% and 90% points. Its count includes its share of the bonds, so a formally empty shell has one too.", "Energies are from the Fermi level, and states are counted down to −17 eV. A shell may have gaps between its marks, so its centre is a mean and needn't be a level. Weight in a distant band can pull a mark far out, and the centre too.", "Densities of states are of both spins, and are converged to about 5%, except beside narrow peaks and in dips. Those at the Fermi level are averaged over about 0.1 eV, so beside a steep edge they take in its tail.", "The rest of the states lies in shells that aren't named, such as most elements' outer s, or in no orbital, as between the atoms. Most metals' empty p shells aren't projected on, so their neighbours' counts and shares take in part of that weight.", "The empty d shell of Sr is projected on for the shares, and not for the counts.", "The d shells of Sr and Y are wide enough to take in part of the neighbours' states, so their weight in the filled states and at the Fermi level can be too high.", "The remaining notes are on the crystal's structure and ground state.", "r²SCAN can give a metal moments that are too large, or that the real one lacks, and can choose the wrong order."], "caution": "The crystal's structure or ground state is in some doubt; see the notes after the results.", "structure": {"cell": {"a": 3.811, "c": 9.677}, "sites": [["Sr", "1a", 0, 0, 0], ["Y", "1a", 0, 0, 0.4452], ["Y", "1b", 0.5, 0.5, 0.6841], ["Mg", "1b", 0.5, 0.5, 0.2486]], "relaxed_in": "r²SCAN", "starting_structure": "a calculated one from the Alexandria database"}, "values": {"filled_shells": {"Y 4d": {"electrons_per_atom": 2.2, "centre_eV": -0.95, "lower_mark_eV": -2.2, "upper_mark_eV": -0.2}}, "states_at_the_fermi_level_per_eV_per_atom": 0.94, "mean_states_per_eV_per_atom_in_ranges_from_the_fermi_level": {"−1.5 to 0 eV": 0.94, "−0.3 to 0 eV": 0.88, "0 to 0.3 eV": 1.17, "0 to 1.5 eV": 1.17}, "shares_at_the_fermi_level_percent": {"Y 4d": 49, "Sr 4d": 26, "the rest": 25}, "states_at_the_fermi_level_per_eV_per_atom_of_its_element": {"Sr 4d": 0.97, "Y 4d": 0.92}}, "ground_state": {"method": "r²SCAN", "program": "our DFT code", "energy_above_hull_meV_per_atom": 99, "magnetic_order": "antiferromagnetic", "kind_of_order_is_decided_in_this_method": false}, "notes_on_the_results": {"notes": ["Within 1.5 eV of the Fermi level the density of states, per eV and atom and averaged over about 0.1 eV, is highest (1.44) at +1.20 eV. Within 1.5 eV of the Fermi level it is lowest (0.49) at the lower end of that range.", "The remaining notes are on the crystal's structure and ground state.", "The magnetic order is undecided, since the lowest states are too close to rank with confidence."]}, "run_times": {"this_property": ["Our DFT code, r²SCAN single point with density of states, 4 runs (8 atoms, 243 k-points, 1,156-point k-mesh for the density of states, spin-polarised): 60 to 83 s each on 16 vCPUs (Intel Xeon), summing to 4.7 min.", "Of these, the runs added for the analysis of the shells (methods run: r²SCAN) used 33 vCPU-minutes.", "Of these, the runs added for the analysis of the Fermi level (methods run: r²SCAN) used 42 vCPU-minutes.", "A calculation may also rest on runs that weren't added for it."]}}